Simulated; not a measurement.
{"case": "Cl as an interstitial at the interface of AlN on GaN(0001)", "method": "The results below are calculated by density functional theory, and not measured. Each follows the name of its functional. The learned potential PET-MAD relaxed 109 starting structures. From its lowest, the roomiest holes and displacements of the best, r²SCAN in our DFT code (PAW, 500 eV, Gaussian smearing of 0.1 eV) relaxed 23 to 0.02 eV/Å on a shifted 4×4 k-mesh, and gave the listed sites' values on 10×10. The cell keeps the clean superlattice's size. HSE06, also in our DFT code, ran on the whole cell at r²SCAN's structures. Its value is its difference from r²SCAN on 4×4, added to r²SCAN's. Taking that on 3×3 instead moves the energies and shifts that are given by up to 0.01 eV. Band edges are the bulk crystal's in the same functional, placed in the cell by the potential at its atoms. A site has spin only where a moment is given, but HSE06 also allows it on the others that have no wide gap. Nothing has spin–orbit coupling.", "check_against_measurements": "Eight partition energies, of B, P and As between Si or Ge and SiGe and of Be and Zn at junctions on GaAs and InP, were compared with values worked out from measured concentrations, after scaling to the measured alloy where that differed. r²SCAN had the preferred side right in all eight and missed them by 0.05 eV (root mean square), and HSE06 by 0.07 eV, against 0.12 eV for guessing no preference. Arsenic was tested only against Ge, and the values on Si are means over two ordered alloys, of which that with 25% Ge gave P no preference. No measurement tested the segregation energies to the interface itself, the shifts, the offsets, any interstitial, any other dopant or host, or any other sort of junction.", "numerical_checks": "In 13 cases at such junctions, r²SCAN single points in VASP came within 0.02 eV of our DFT code's for one segregation energy each and any shift, and a finer k-mesh moved those by up to 0.02 eV. A longer search found no lower site for that energy. In eight more, with Li, Na, Cu, Br, Tl, Pb, Sc and Cd, r²SCAN in VASP came within 0.03 eV.", "limits": "This is one ordered interface at 0 K, with one dopant atom in each cell. It has no steps, dislocations, vacancies, clusters or second phases, which can dominate a real sample, and nothing tests whether so much of the dopant would dissolve.", "interface": "Calculated figures here are r²SCAN's, unless another method is named. The cell is a coherent (0001) superlattice of 23 Å of GaN and 22 Å of AlN, in the wurtzite structure, at r²SCAN's lattice constant of GaN (a = 3.183 Å). The AlN is stretched by 2.4% in the plane. The two interfaces have opposite polarisation charges, and the doped one, in the cell's middle, has the AlN on the Ga-polar face. In the clean cell no carriers screen those charges, so an electron's energy changes by −0.52 eV/nm upwards through the GaN and by +0.58 through the AlN. These fields depend on the layers' thicknesses, and a dopant's carriers can screen them. The atoms and the period were relaxed in r²SCAN from the ideal lattice's sites. No intermixed or stepped interface was tried, and there are no dislocations.", "definitions": "The segregation energy is that of the cell with Cl on the lowest site found at the interface, less that with it on the lowest found in one side's interior, both as an interstitial. It is negative where the dopant prefers the interface, which reaches from about 2.6 Å under the boundary to 2.5 Å over it. The boundary is the height at which GaN, below, meets AlN. The energies in sites count from that lowest site at the interface. Every cell is neutral and has one dopant, so in an interior too the dopants form a sheet. Its carriers can pass to the other side, 1 to 2 nm away, so that reference isn't a bulk crystal's at a set Fermi level. The shift is the rise that the dopant gives to the bands of AlN against those of GaN, from the electrostatic potential at each side's deep atoms, followed along its slope to the boundary. Only one of the cell's two interfaces is doped. An offset is the edge of AlN less that of GaN. It wasn't tried in place of N, Ga or Al, where it may lie lower.", "warnings": ["There is no value at a lower density, so how far the results are from a lone dopant's is untested.", "Some of these results are doubtful; see the notes after them."], "dopant_density_in_1e14_per_cm2": 2.85, "segregation_energy_eV": {"from the interior of GaN": {"r2SCAN": -0.21, "HSE06": -0.21}, "from the interior of AlN": {"r2SCAN": -0.47, "HSE06": -0.39}}, "band_offset_shift_eV": {"r2SCAN": null, "HSE06": null}, "lowest_site_at_the_interface": {"relaxed_in": "r2SCAN", "place": "the interface", "sort": "as an interstitial", "height_over_the_boundary_A": -2.5, "neighbours": "3 Ga at 2.12 to 2.47 Å and 1 N at 2.15 Å", "largest_move_of_another_atom_A": 1.0, "moment_muB": {"r2SCAN": 1.0}}, "partition_energy_eV": {"inside AlN less inside GaN": {"r2SCAN": 0.26, "HSE06": 0.18}}, "band_offsets_eV": {"r2SCAN": {"clean": {"valence": -0.5, "conduction": 1.51}}, "HSE06": {"clean": {"valence": -0.48, "conduction": 1.39}}}, "sites": [{"relaxed_in": "r2SCAN", "place": "the interior of GaN", "sort": "as an interstitial", "height_over_the_boundary_A": -10.3, "neighbours": "3 Ga at 2.11 to 2.48 Å and 1 N at 2.14 Å", "largest_move_of_another_atom_A": 1.0, "moment_muB": {"r2SCAN": 1.0}, "counts_as_the_interface": false, "energy_eV": {"r2SCAN": 0.21, "HSE06": 0.21}}, {"relaxed_in": "r2SCAN", "place": "the interface", "sort": "as an interstitial", "height_over_the_boundary_A": -2.5, "neighbours": "3 Ga at 2.12 to 2.47 Å and 1 N at 2.15 Å", "largest_move_of_another_atom_A": 1.0, "moment_muB": {"r2SCAN": 1.0}, "counts_as_the_interface": true, "energy_eV": {"r2SCAN": 0.0, "HSE06": 0.0}, "band_offset_shift_eV": {"r2SCAN": null, "HSE06": null}}, {"relaxed_in": "r2SCAN", "place": "the interface", "sort": "as an interstitial", "height_over_the_boundary_A": 0.1, "neighbours": "1 N at 2.12 Å, 1 Ga at 2.13 Å and 2 Al at 2.37 Å", "largest_move_of_another_atom_A": 0.9, "moment_muB": {"r2SCAN": 1.0}, "counts_as_the_interface": true, "energy_eV": {"r2SCAN": 0.16}, "band_offset_shift_eV": {"r2SCAN": null}}, {"relaxed_in": "r2SCAN", "place": "the interface", "sort": "as an interstitial", "height_over_the_boundary_A": 2.5, "neighbours": "3 Al at 2.10 to 2.37 Å and 1 N at 2.12 Å", "largest_move_of_another_atom_A": 0.9, "moment_muB": {"r2SCAN": 1.0}, "counts_as_the_interface": true, "energy_eV": {"r2SCAN": 0.52}, "band_offset_shift_eV": {"r2SCAN": null}}, {"relaxed_in": "r2SCAN", "place": "the interior of AlN", "sort": "as an interstitial", "height_over_the_boundary_A": 12.4, "neighbours": "3 Al at 2.09 to 2.37 Å and 1 N at 2.12 Å", "largest_move_of_another_atom_A": 0.9, "moment_muB": {"r2SCAN": 1.0}, "counts_as_the_interface": false, "energy_eV": {"r2SCAN": 0.47, "HSE06": 0.39}}], "change_in_an_electrons_potential_energy": {"about": "In r²SCAN, with the dopant on that lowest site: the median over the other atoms in slices of 4 Å, against the deep atoms of GaN.", "height_over_the_boundary_A": [-22, -18, -14, -10, -6, -2, 2, 5, 10, 14, 18, 21], "eV": [0.34, 0.21, 0.08, -0.03, -0.05, 0.23, 0.86, 0.74, 0.65, 0.58, 0.49, 0.43]}, "why_null": ["For r²SCAN's shift, HSE06's shift and a shift in sites: the doped cell has a partly filled band or bent bands, so that the shift depends on where it's read."], "structures": {"about": "Cartesian positions in Å, both relaxed in r²SCAN. The doped one has the lowest site at the interface, and began from PET-MAD's relaxed structure. Atoms count from 1.", "cell": [[6.3656, 0.0, 0.0], [-3.1828, 5.5127, 0.0], [0.0, 0.0, 45.472]], "boundary_z": 23.05, "clean": ["N 0.000 1.838 0.713", "N -1.592 4.595 0.713", "N 3.182 1.838 0.712", "N 1.591 4.595 0.713", "Ga 1.591 0.920 1.349", "Ga -0.001 3.676 1.349", "Ga 4.774 0.920 1.349", "Ga 3.182 3.676 1.349", "N 1.591 0.919 3.311", "N -0.001 3.676 3.312", "N 4.774 0.919 3.312", "N 3.182 3.676 3.312", "Ga -0.001 1.838 3.937", "Ga -1.592 4.595 3.937", "Ga 3.182 1.838 3.937", "Ga 1.591 4.594 3.937", "N -0.001 1.838 5.900", "N -1.592 4.594 5.900", "N 3.182 1.838 5.900", "N 1.591 4.594 5.900", "Ga 1.591 0.919 6.526", "Ga -0.001 3.676 6.526", "Ga 4.774 0.919 6.526", "Ga 3.182 3.676 6.526", "N 1.591 0.919 8.490", "N -0.001 3.676 8.490", "N 4.774 0.919 8.490", "N 3.182 3.676 8.490", "Ga -0.001 1.838 9.115", "Ga -1.592 4.594 9.115", "Ga 3.182 1.838 9.115", "Ga 1.591 4.594 9.115", "N -0.001 1.838 11.079", "N -1.592 4.594 11.079", "N 3.182 1.838 11.079", "N 1.591 4.594 11.079", "Ga 1.591 0.919 11.705", "Ga -0.001 3.676 11.705", "Ga 4.773 0.919 11.705", "Ga 3.182 3.676 11.705", "N 1.590 0.919 13.668", "N -0.001 3.676 13.668", "N 4.773 0.919 13.668", "N 3.182 3.676 13.668", "Ga -0.001 1.838 14.294", "Ga -1.593 4.594 14.294", "Ga 3.182 1.838 14.294", "Ga 1.590 4.594 14.294", "N -0.001 1.838 16.258", "N -1.593 4.594 16.258", "N 3.182 1.838 16.258", "N 1.590 4.594 16.258", "Ga 1.590 0.919 16.884", "Ga -0.001 3.675 16.884", "Ga 4.773 0.919 16.884", "Ga 3.181 3.675 16.884", "N 1.590 0.919 18.848", "N -0.001 3.675 18.848", "N 4.773 0.919 18.848", "N 3.181 3.675 18.848", "Ga -0.001 1.838 19.473", "Ga -1.593 4.594 19.473", "Ga 3.181 1.837 19.473", "Ga 1.590 4.594 19.473", "N -0.001 1.837 21.437", "N -1.593 4.594 21.437", "N 3.181 1.837 21.437", "N 1.590 4.594 21.437", "Ga 1.590 0.919 22.066", "Ga -0.001 3.675 22.065", "Ga 4.773 0.918 22.066", "Ga 3.181 3.675 22.066", "N 1.590 0.918 24.035", "N -0.002 3.675 24.034", "N 4.773 0.918 24.034", "N 3.181 3.675 24.034", "Al -0.002 1.837 24.591", "Al -1.593 4.594 24.591", "Al 3.181 1.837 24.591", "Al 1.590 4.594 24.591", "N -0.001 1.837 26.488", "N -1.593 4.593 26.489", "N 3.181 1.837 26.489", "N 1.590 4.593 26.488", "Al 1.590 0.918 27.055", "Al -0.001 3.675 27.055", "Al 4.773 0.918 27.055", "Al 3.182 3.675 27.055", "N 1.590 0.918 28.951", "N -0.001 3.675 28.951", "N 4.773 0.918 28.951", "N 3.182 3.675 28.951", "Al -0.001 1.837 29.517", "Al -1.592 4.594 29.517", "Al 3.182 1.837 29.517", "Al 1.590 4.594 29.517", "N -0.001 1.837 31.413", "N -1.592 4.594 31.413", "N 3.182 1.837 31.413", "N 1.590 4.594 31.413", "Al 1.591 0.919 31.979", "Al -0.001 3.675 31.979", "Al 4.773 0.919 31.979", "Al 3.182 3.675 31.978", "N 1.591 0.919 33.874", "N -0.001 3.675 33.874", "N 4.774 0.919 33.874", "N 3.182 3.675 33.874", "Al -0.001 1.838 34.440", "Al -1.592 4.594 34.440", "Al 3.182 1.838 34.440", "Al 1.591 4.594 34.440", "N -0.001 1.838 36.336", "N -1.592 4.594 36.336", "N 3.182 1.838 36.336", "N 1.591 4.594 36.336", "Al 1.591 0.919 36.902", "Al -0.001 3.676 36.902", "Al 4.774 0.919 36.902", "Al 3.182 3.676 36.902", "N 1.591 0.920 38.798", "N -0.001 3.676 38.798", "N 4.774 0.919 38.798", "N 3.182 3.676 38.798", "Al -0.001 1.838 39.364", "Al -1.592 4.595 39.364", "Al 3.182 1.838 39.364", "Al 1.591 4.595 39.364", "N -0.001 1.838 41.260", "N -1.592 4.595 41.260", "N 3.182 1.838 41.260", "N 1.591 4.595 41.260", "Al 1.591 0.919 41.826", "Al -0.001 3.676 41.826", "Al 4.774 0.919 41.826", "Al 3.182 3.676 41.826", "N 1.591 0.920 43.722", "N -0.001 3.676 43.722", "N 4.774 0.920 43.722", "N 3.182 3.676 43.722", "Al 0.000 1.838 44.286", "Al -1.592 4.595 44.286", "Al 3.182 1.838 44.286", "Al 1.591 4.595 44.287"], "doped": ["N -0.005 1.836 0.676", "N -1.596 4.593 0.676", "N 3.178 1.836 0.676", "N 1.587 4.593 0.676", "Ga 1.586 0.917 1.288", "Ga -0.005 3.674 1.288", "Ga 4.769 0.917 1.288", "Ga 3.178 3.674 1.288", "N 1.581 0.914 3.249", "N -0.010 3.671 3.249", "N 4.764 0.914 3.249", "N 3.172 3.670 3.248", "Ga -0.011 1.833 3.851", "Ga -1.602 4.589 3.851", "Ga 3.172 1.833 3.851", "Ga 1.581 4.589 3.852", "N -0.016 1.830 5.812", "N -1.608 4.586 5.813", "N 3.167 1.830 5.813", "N 1.576 4.586 5.813", "Ga 1.575 0.910 6.415", "Ga -0.017 3.667 6.415", "Ga 4.758 0.911 6.415", "Ga 3.167 3.667 6.418", "N 1.569 0.907 8.376", "N -0.022 3.663 8.376", "N 4.754 0.908 8.376", "N 3.162 3.664 8.382", "Ga -0.022 1.826 8.980", "Ga -1.611 4.584 8.982", "Ga 3.161 1.823 8.979", "Ga 1.567 4.584 8.979", "N -0.026 1.823 10.941", "N -1.614 4.582 10.945", "N 3.156 1.817 10.940", "N 1.559 4.583 10.940", "Ga 1.561 0.907 11.552", "Ga -0.026 3.656 11.552", "Ga 4.750 0.906 11.550", "Ga 3.153 3.659 11.524", "N 1.555 0.907 13.521", "N -0.030 3.650 13.521", "N 4.749 0.905 13.517", "N 3.145 3.654 13.468", "Ga -0.035 1.818 14.151", "Ga -1.643 4.565 14.084", "Ga 3.155 1.836 14.101", "Ga 1.576 4.571 14.101", "N -0.042 1.815 16.172", "N -1.672 4.548 16.020", "N 3.153 1.849 16.049", "N 1.586 4.563 16.049", "Ga 1.629 0.845 16.628", "Ga -0.046 3.746 16.628", "Ga 4.661 0.854 16.680", "Ga 3.143 3.653 16.791", "N 1.646 0.826 18.545", "N -0.054 3.771 18.545", "N 4.681 0.866 18.656", "N 3.142 3.653 18.789", "Ga -0.046 1.812 18.586", "Ga -1.609 4.585 19.416", "Ga 3.139 1.802 19.454", "Ga 1.538 4.575 19.454", "N -0.055 1.807 22.590", "N -1.575 4.604 21.467", "N 3.217 1.815 21.501", "N 1.588 4.637 21.501", "Ga 1.671 0.856 22.355", "Ga -0.016 3.777 22.355", "Ga 4.705 0.880 22.314", "Ga 3.189 3.680 22.164", "N 1.701 0.893 24.315", "N 0.031 3.785 24.315", "N 4.735 0.897 24.312", "N 3.214 3.695 24.167", "Al 0.035 1.859 24.669", "Al -1.565 4.610 24.843", "Al 3.218 1.862 24.832", "Al 1.629 4.614 24.832", "N 0.031 1.857 26.624", "N -1.581 4.601 26.716", "N 3.211 1.875 26.710", "N 1.637 4.602 26.710", "Al 1.608 0.944 27.216", "Al 0.029 3.678 27.216", "Al 4.816 0.944 27.213", "Al 3.209 3.692 27.275", "N 1.612 0.937 29.113", "N 0.025 3.686 29.113", "N 4.803 0.937 29.111", "N 3.207 3.690 29.149", "Al 0.024 1.853 29.666", "Al -1.563 4.611 29.661", "Al 3.207 1.848 29.662", "Al 1.612 4.612 29.662", "N 0.020 1.851 31.555", "N -1.568 4.609 31.553", "N 3.203 1.847 31.553", "N 1.609 4.609 31.553", "Al 1.612 0.931 32.096", "Al 0.020 3.689 32.096", "Al 4.794 0.931 32.097", "Al 3.203 3.688 32.088", "N 1.607 0.930 33.986", "N 0.016 3.686 33.986", "N 4.791 0.930 33.987", "N 3.199 3.686 33.981", "Al 0.016 1.848 34.527", "Al -1.576 4.604 34.526", "Al 3.199 1.849 34.526", "Al 1.608 4.604 34.526", "N 0.012 1.846 36.418", "N -1.580 4.602 36.417", "N 3.195 1.846 36.417", "N 1.604 4.602 36.417", "Al 1.603 0.927 36.958", "Al 0.012 3.683 36.958", "Al 4.786 0.927 36.958", "Al 3.194 3.683 36.959", "N 1.600 0.925 38.849", "N 0.008 3.681 38.849", "N 4.782 0.925 38.849", "N 3.191 3.681 38.849", "Al 0.008 1.843 39.390", "Al -1.584 4.600 39.390", "Al 3.190 1.843 39.390", "Al 1.599 4.600 39.390", "N 0.004 1.841 41.280", "N -1.587 4.598 41.281", "N 3.187 1.841 41.281", "N 1.595 4.598 41.281", "Al 1.595 0.922 41.822", "Al 0.003 3.679 41.822", "Al 4.778 0.922 41.822", "Al 3.186 3.679 41.822", "N 1.591 0.920 43.713", "N 0.000 3.677 43.713", "N 4.774 0.920 43.713", "N 3.183 3.677 43.713", "Al -0.001 1.839 44.253", "Al -1.592 4.595 44.253", "Al 3.182 1.839 44.253", "Al 1.591 4.595 44.253", "Cl 0.588 2.178 20.576"]}, "notes_on_the_results": {"warnings": ["The clean cell has a built-in field, so its band edges are followed to the boundary, and in r²SCAN its offsets change by 0.11 eV for each Å by which that is placed differently."]}, "run_times": ["r²SCAN relaxation in our DFT code, 30 runs (144 to 145 atoms): 68 to 764 s each on 16 vCPUs (AMD EPYC).", "search of the dopant's sites with the learned potential PET-MAD (144 atoms): 350 s on 16 vCPUs (AMD EPYC).", "r²SCAN single point in our DFT code, 5 runs (145 atoms): 414 to 533 s each on 32 vCPUs (AMD EPYC).", "r²SCAN single point in our DFT code, 10 runs (144 to 145 atoms): 36 to 404 s each on 16 vCPUs (AMD EPYC).", "HSE06 single point in our DFT code, 2 runs (144 atoms): 128 to 205 s each on 16 vCPUs (AMD EPYC).", "HSE06 single point in our DFT code, 6 runs (145 atoms): 158 to 284 s each on 32 vCPUs (AMD EPYC).", "r²SCAN band edges of a bulk crystal in our DFT code, 4 runs (4 atoms): 4 to 8 s each on 16 vCPUs (AMD EPYC).", "HSE06 band edges of a bulk crystal in our DFT code, 2 runs (4 atoms): 8 to 10 s each on 16 vCPUs (AMD EPYC)."]}